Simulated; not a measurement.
{"formula": "SrLa2Se4", "space_group": "I-42d", "property": "lattice thermal conductivity", "of": {"temperature_K": 600}, "method": {"name": "the phonons' Boltzmann equation with three-phonon, four-phonon and isotope scattering, and wave-like tunnelling between branches, on forces from r²SCAN+rVV10", "program": "The DFT code, phono3py 4.13 and FourPhonon 1.3, with our own scripts for the force constants", "known_error": "In our test of r²SCAN near 300 K on 44 crystals that are bonded in three dimensions, it lay typically 13% above single crystals' measured values and 50% above polycrystals', and one in ten was off by a factor of 2."}, "notes": ["The crystal is taken as perfectly ordered, and any mixing of its elements on one kind of site, as in a solid solution, would usually lower the conductivity, and greatly if their masses differ widely.", "The conductivity is a mean over directions, for the perfect lattice as it is at 0 K, whether or not that survives to this temperature.", "The force constants were fitted to the forces in 100 randomly displaced supercells, with Born charges found by perturbation theory with r²SCAN.", "The strongest bonds set the cubic forces' share, which says little of a loosely held atom.", "The carriers' medians are weighted by the heat that each mode carries, and that of the free path needn't be the product of the other two. These medians follow whichever modes still carry the heat, so more scattering can raise them.", "Branches are counted from the lowest at each wavevector.", "The phonons' mesh has 686 wavevectors, and a listed mode's share of the heat is that of all its equivalent wavevectors together. The modes nearest Γ also stand for the longer waves that the mesh misses, so their shares, and those of the lowest frequencies, depend on the mesh.", "Tunnelling between branches is in the conductivity, and is left out of the shares of the heat and of the medians.", "Wavevectors q are in the reciprocal axes of the conventional cell.", "The remaining notes are on the crystal's structure and ground state.", "The gap in r²SCAN+rVV10 is typically 20 to 30% too narrow, by our tests."], "caution": "The crystal's structure or ground state is in some doubt; see the notes after the results.", "structure": {"cell": {"a": 9.128, "c": 9.099}, "sites": [["Sr", "4a", 0, 0, 0], ["La", "8d", 0.3712, 0.25, 0.125], ["Se", "16e", 0.0751, 0.1743, 0.3056]], "relaxed_in": "r²SCAN+rVV10", "starting_structure": "a calculated one from the Materials Project"}, "values": {"conductivity_W_per_m_K": 0.99, "conductivity_by_axis_W_per_m_K": {"a": 0.99, "b": 0.99, "c": 1.0}, "isotopically_pure_conductivity_W_per_m_K": 1.0, "conductivity_in_100_nm_grains_W_per_m_K": 0.9, "frequency_below_which_heat_is_carried_in_100_nm_grains_cm-1": {"50%": 52, "90%": 135}, "percent_of_heat_by_the_lowest_three_branches_in_100_nm_grains": 62, "lattice_thermal_diffusivity_mm2_per_s": 0.65, "isochoric_heat_capacity_MJ_per_m3_K": 1.52, "heat_carriers": {"median_free_path_nm": 6.2, "median_speed_km_per_s": 2.1, "median_lifetime_ps": 2.9, "percent_of_heat_capacity_that_carries_half_the_heat": 1.5}, "frequency_below_which_heat_is_carried_cm-1": {"50%": 48, "90%": 131}, "percent_of_heat_by_frequency_cm-1": {"0 to 20": 14, "20 to 40": 28, "40 to 60": 20, "60 to 80": 10, "80 to 100": 9, "100 to 120": 6, "120 to 140": 6, "140 to 160": 4, "over 160": 3}, "percent_of_heat_by_branch": {"1": 24, "2": 21, "3": 22, "4": 2, "5": 2, "6": 1, "7 to 42": 29}, "modes_that_carry_the_most_heat": [{"branch": 3, "at": "q = (1/7, 0, 1/7)", "equivalent_wavevectors": 8, "frequency_cm-1": 31, "speed_km_per_s": 4.1, "lifetime_ps": 6.9, "percent_of_heat": 3.2}, {"branch": 2, "at": "q = (1/7, 0, 0)", "equivalent_wavevectors": 4, "frequency_cm-1": 12, "speed_km_per_s": 2.2, "lifetime_ps": 38, "percent_of_heat": 2.9}, {"branch": 3, "at": "q = (1/7, 0, 0)", "equivalent_wavevectors": 4, "frequency_cm-1": 23, "speed_km_per_s": 4.4, "lifetime_ps": 9.1, "percent_of_heat": 2.8}, {"branch": 1, "at": "q = (1/7, 0, 0)", "equivalent_wavevectors": 4, "frequency_cm-1": 11, "speed_km_per_s": 2.1, "lifetime_ps": 34, "percent_of_heat": 2.4}, {"branch": 1, "at": "q = (1/7, 0, 1/7)", "equivalent_wavevectors": 8, "frequency_cm-1": 16, "speed_km_per_s": 2.1, "lifetime_ps": 18, "percent_of_heat": 2.2}, {"branch": 3, "at": "q = (1/7, 1/7, 1/7)", "equivalent_wavevectors": 8, "frequency_cm-1": 37, "speed_km_per_s": 3.9, "lifetime_ps": 5.7, "percent_of_heat": 2.1}, {"branch": 3, "at": "q = (2/7, 1/7, 1/7)", "equivalent_wavevectors": 16, "frequency_cm-1": 52, "speed_km_per_s": 3.8, "lifetime_ps": 3.0, "percent_of_heat": 1.8}, {"branch": 2, "at": "q = (1/7, 0, 1/7)", "equivalent_wavevectors": 8, "frequency_cm-1": 20, "speed_km_per_s": 2.6, "lifetime_ps": 8.3, "percent_of_heat": 1.6}], "heat_capacity_weighted_anharmonic_linewidth_percent_of_frequency": 3.0, "cubic_forces_at_classical_thermal_displacements_percent_of_harmonic": 22, "four_phonon_percent_of_heat_carrying_phonons_scattering": 12, "tunnelling_percent_of_conductivity": 26}, "ground_state": {"method": "r²SCAN+rVV10", "program": "dft", "energy_above_hull_meV_per_atom": 0, "magnetic_order": "none"}, "notes_on_the_results": {"notes": ["The conductivity would be 12% higher without four-phonon scattering, and 1% higher in the relaxation-time approximation.", "Our own correction for the longest sound waves, which phono3py's mesh samples poorly, gives 8% of the conductivity.", "The grains' walls are taken to scatter every phonon. The conductivity in grains includes 0.26 W/(m K) of tunnelling, which was calculated again with the walls' scattering added to the modes' widths.", "Tunnelling isn't calculated again for the mean values without four-phonon scattering and with one isotope of each element, but is held at 0.26 W/(m K).", "By the fitted force constants, the lowest optical mode at Γ is 76 cm⁻¹, moving the atoms mostly perpendicular to c, with 99% of its kinetic energy on La; and the lowest mode of the waves that double the cell, at q = (1/2, 0, 1/2), is 50 cm⁻¹, moving the atoms mostly perpendicular to c, with 54% of its kinetic energy on La and 41% on Se. A mode can be low because its atoms are heavy, so these shares needn't show which atom is held most loosely.", "A separate calculation of its harmonic spectrum, by frozen waves, found no imaginary mode at its own wavevectors.", "The remaining notes are on the crystal's structure and ground state.", "Learned potentials relaxed some other structures of this formula and put them higher, and DFT didn't calculate them, so one may still be lower."]}, "run_times": {"this_property": ["Drawing of randomly displaced supercells: 2 s on 4 vCPUs (AMD EPYC).", "r²SCAN+rVV10 single point, 104 runs: from 10 s (42 atoms, 4 k-points) to 67 s (70 atoms, 12 k-points) on 16 vCPUs, summing to 42 min.", "r²SCAN DFPT permittivity and Born charges with their ground state (14 atoms, 45 k-points, further k-points of its own for the field's response): 33 s on 16 vCPUs (Intel Xeon).", "phono3py and FourPhonon, phonon Boltzmann transport with three-phonon scattering and randomly sampled four-phonon processes, after a fit of force constants to given forces (14 atoms, 686 three-phonon q-points): 4.1 min on 16 vCPUs (Intel Xeon).", "Together these used 13 vCPU-hours."]}}